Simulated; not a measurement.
{"formula": "CoPt6Ge", "space_group": "Fmmm", "property": "electric field gradients and quadrupole couplings", "method": {"name": "r²SCAN", "program": "dft", "known_error": "These runs use the DFT code's usual PAW data, as the ground state did."}, "notes": ["The gradients are for atoms at rest. Vzz is the tensor's principal value of largest size. A coupling is the size of eQVzz/h, for the isotope's tabulated quadrupole moment Q (Stone, IAEA, INDC(NDS)-0833, 2021). A site's number counts its element's sites in the structure's order.", "Spin–orbit coupling is left out, which can move the gradients at and beside Pt. In our tests it moved some heavy elements' by next to nothing, and Bi's in Bi₂Se₃ by over half.", "The gradients are those of the magnetic state, whose order, uneven filling of the orbitals or slight distortion can give a site a gradient or an asymmetry that the structure's symmetry forbids. Where it makes a site's atoms differ, the largest is given. An NQR line leaves out the hyperfine field of that order, which would split it.", "The remaining notes are on the crystal's structure and ground state.", "r²SCAN puts the magnetic metals Cr, Fe and Co too low in energy beside many of their compounds, so one that has been made can seem unstable, most of all where that element is among its competing phases.", "r²SCAN can give a metal moments that are too large, or that the real one lacks, and can choose the wrong order."], "caution": "Some of these results are doubtful; see the notes after them.", "values": {"sites": {"Co": {"Vzz_1e21_V_per_m2": -3.42, "asymmetry": 0.92, "isotope": "59Co", "quadrupole_coupling_size_MHz": 34.8, "highest_NQR_line_MHz": 6.77}, "Pt1": {"Vzz_1e21_V_per_m2": -4.25, "asymmetry": 0.62, "Vzz_axis": "along b"}, "Pt2": {"Vzz_1e21_V_per_m2": 6.99, "asymmetry": 0.83, "Vzz_axis": "at 34° to its shortest bond (to Ge)"}, "Ge": {"Vzz_1e21_V_per_m2": 3.6, "asymmetry": 0.91, "isotope": "73Ge", "quadrupole_coupling_size_MHz": 17.1, "highest_NQR_line_MHz": 2.64}}}, "structure": {"cell": {"a": 5.462, "b": 7.179, "c": 12.111}, "sites": [["Co", "4a", 0, 0, 0], ["Pt", "8i", 0, 0, 0.2474], ["Pt", "16j", 0.25, 0.25, 0.1154], ["Ge", "4b", 0, 0, 0.5]], "relaxed_in": "r²SCAN", "starting_structure": "a calculated one from the Alexandria database"}, "ground_state": {"method": "r²SCAN", "program": "dft", "energy_above_hull_meV_per_atom": 112, "magnetic_order": "antiferromagnetic"}, "notes_on_the_results": {"notes": ["At Pt1, a coarser mesh of k-points changes the gradient by 11%.", "By Löwdin's projections in the DFT code, Pt1's d orbitals hold 9.03 electrons, and dxy + dx²−y² − (dxz + dyz)/2 − dz² is −0.08, with z along the axis of Vzz; Pt2's d orbitals hold 9.01 electrons, and dxy + dx²−y² − (dxz + dyz)/2 − dz² is +0.01, with z along the axis of Vzz. These counts move charge from anions to cations, so they compare only between sites with like neighbours, and to about 0.03 electron. A positive imbalance makes Vzz more positive, but uneven p orbitals, which aren't counted, often outweigh it.", "The gradient at Pt1 and Pt2 is what is left of large parts that cancel.", "At Co and Ge, a coarser mesh of k-points may change the gradient by up to a quarter, or by 0.04 × 10²¹ V/m² where it is small.", "We haven't compared a gradient at Pt1 and Pt2 with measurement, so the known error doesn't cover it.", "Where the asymmetry is near 1, Vzz's sign and axis say little."]}, "run_times": {"this_property": ["r²SCAN single point with electric field gradients (16 atoms, 864 k-points, spin-polarised): 3.1 min on 16 vCPUs (Intel Xeon).", "r²SCAN single point with electric field gradients on a coarser k-mesh as a check (16 atoms, 360 k-points, spin-polarised): 78 s on 16 vCPUs (Intel Xeon).", "r²SCAN single point (16 atoms, 512 k-points, spin-polarised): 45 s on 16 vCPUs (AMD EPYC).", "Together these used 82 vCPU-minutes."]}}